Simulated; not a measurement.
{"formula": "ScMn2GeC", "space_group": "Cmcm", "property": "Bader charges", "method": {"name": "r²SCAN, with Bader's analysis of the density", "program": "our DFT code", "known_error": "In our tests on over 100 crystals, our DFT code's and VASP's mean charges of an element differed by 0.01 e in the median, and by about 0.3 e at most, in perchlorates, where our DFT code's match a calculation with all the electrons."}, "notes": ["A Bader charge is not an oxidation state: in a salt it's usually smaller, and in an alloy it also counts how the atoms share the space.", "Our own script averages the atoms' charges, and gives any maximum of the density on a bond between two like atoms of a non-metal or metalloid to those atoms.", "Electrons between the atoms, as in an electride, count as an atom's unless the density has a maximum there.", "The remaining notes are on the crystal's structure and ground state.", "r²SCAN can give a metal moments that are too large, or that the real one lacks, and can choose the wrong order."], "structure": {"cell": {"a": 3.294, "b": 11.737, "c": 7.133}, "sites": [["Sc", "4c", 0, 0.4746, 0.25], ["Mn", "8f", 0, 0.1548, 0.0494], ["Ge", "4c", 0, 0.75, 0.25], ["C", "4a", 0, 0, 0]], "relaxed_in": "r²SCAN", "starting_structure": "a calculated one from the Alexandria database"}, "values": {"mean_charges_e": {"Sc": 1.72, "Mn": 0.46, "Ge": -0.91, "C": -1.73}, "mean_basin_volumes_Å3": {"Sc": 10.4, "Mn": 12.5, "Ge": 19.3, "C": 14.2}}, "ground_state": {"method": "r²SCAN", "program": "our DFT code", "energy_above_hull_meV_per_atom": 94, "magnetic_order": "antiferromagnetic"}, "run_times": {"this_property": ["Our DFT code, r²SCAN single point with Bader charges (20 atoms, 300 k-points, spin-polarised): 81 s on 16 vCPUs (AMD EPYC)."]}}